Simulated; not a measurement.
{"formula": "CaSb2O6", "space_group": "P-31m", "property": "band gap under pressure", "method": {"name": "r²SCAN, from cells of slightly less and more volume with the shape and atoms relaxed, at 0 K", "program": "dft", "known_error": "In our tests of r²SCAN on nine mostly stiff crystals without moments, the gap's dE/d ln V was on average 1.0 eV from the measured one and its dE/dP 7 meV per GPa, though a soft crystal's error per GPa can be many times that."}, "notes": ["The slopes leave out spin–orbit coupling, which can change them.", "The remaining notes are on the crystal's structure and ground state.", "The gap in r²SCAN is typically 20 to 30% too narrow, by our tests."], "values": {"gap_slope_with_pressure_meV_per_GPa": 38.9, "gap_slope_with_log_volume_eV": -3.77, "least_direct_gap_slope_with_log_volume_eV": -2.77, "hydrostatic_bulk_modulus_GPa": 96.9}, "structure": {"cell": {"a": 5.257, "c": 5.031}, "sites": [["Ca", "1a", 0, 0, 0], ["Sb", "2d", "1/3", "2/3", 0.5], ["O", "6k", 0.3682, 0, 0.2832]], "relaxed_in": "r²SCAN", "starting_structure": "a measured one from the Crystallography Open Database"}, "ground_state": {"method": "r²SCAN", "program": "dft", "energy_above_hull_meV_per_atom": 0, "band_gap_eV": 3.66, "band_gap_with_spin_orbit_eV": 3.67, "magnetic_order": "none"}, "notes_on_the_results": {"notes": ["With 2% less and more volume (steps of 0.02 in ln V), and the shape and atoms relaxed, the pressure changes by +2.03 and −1.85 GPa, which is a bulk modulus of 96.9 GPa. Each 1% of volume changes a by 0.15% and c by 0.70%.", "The r²SCAN gap changes by +76 meV when squeezed and by −75 meV when stretched, so dE/d ln V is −3.77 eV and dE/dP is 38.9 meV per GPa.", "The least direct gap changes by +55 meV when squeezed and by −56 meV when stretched, so its dE/d ln V is −2.77 eV and its dE/dP is 28.6 meV per GPa."]}, "run_times": {"this_property": ["r²SCAN relaxation in a fixed cell, 5 runs (9 atoms, 392 k-points): from 6 s (1 step) to 14 s (4 steps) on 16 vCPUs, summing to 48 s.", "r²SCAN single point with band energies, 3 runs (9 atoms, bands at 40 k-points): from 7 s (96 k-points) to 9 s (81 k-points) on 4 vCPUs (Intel Xeon), summing to 25 s.", "Together these used 14 vCPU-minutes."]}}